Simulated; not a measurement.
{"formula": "Sc2Ge2O7", "space_group": "Fd-3m", "property": "refractive index and optical absorption", "method": {"name": "r²SCAN by independent particles, moved to HSE06's gap, without excitons, local fields, phonons or spin–orbit coupling", "program": "dft", "known_error": "In our tests on 54 crystals with direct gaps over 1.2 eV, it missed the refractive index measured below the gap by 3% on average, while Abbe numbers were about a quarter too high, and absorption near the edge was often only half the measured."}, "notes": ["Coordinates of k are in the reciprocal axes of the conventional cell.", "The remaining notes are on the crystal's structure and ground state.", "The gap in r²SCAN is typically 20 to 30% too narrow, by our tests."], "structure": {"origin_choice": 2, "cell": {"a": 9.607}, "sites": [["Sc", "16c", 0, 0, 0], ["Ge", "16d", 0.5, 0.5, 0.5], ["O", "8a", 0.125, 0.125, 0.125], ["O", "48f", 0.4181, 0.125, 0.125]], "relaxed_in": "r²SCAN", "starting_structure": "a calculated one from the Materials Project"}, "values": {"refractive_index_at_long_wavelengths": 1.99, "electronic_permittivity": 3.96, "refractive_index_at_589_nm": 2.02, "abbe_number": 44, "onset_of_direct_absorption_at_1_per_μm_eV": 5.71, "onset_above_band_gap_eV": 0.11, "onset_of_direct_absorption_at_10_per_μm_eV": 6.31, "direct_absorption_at_589_nm_per_μm": 0, "efficiency_of_an_ideal_solar_cell_0.5_μm_thick_by_direct_absorption_percent": 0.0}, "measured": ["Measured on Sc2Ge2O7 (C2/m): refractive index 1.847."], "ground_state": {"method": "r²SCAN", "program": "dft", "energy_above_hull_meV_per_atom": 0, "magnetic_order": "none"}, "notes_on_the_results": {"notes": ["Every transition is moved up by 1.37 eV, which makes the least direct gap 5.71 eV, as in HSE06. The band gap in HSE06 is 5.60 eV, and without phonons nothing is absorbed between the two.", "The transition across r²SCAN's least direct gap, at a point near k = (0.94, 0.06, 0.06), is weak: its Kane energy 2|p|²/m is 0.14 eV, as a mean over polarisations. That is summed over the 2 transitions within about 0.03 eV of the lowest. The first transition at that point whose mean Kane energy is 1 eV or more lies 1.07 eV higher.", "Up to 13 eV, the mean ε₂, smoothed, has peaks of 6.5 at 7.5 eV, 5.0 at 10.0 eV and 2.2 at 12.0 eV.", "The onsets share the error of HSE06's gap. In our tests on crystals other than halides to which it gave 4 to 6 eV, HSE06 missed 14 measured band gaps by 0.4 eV on average, nearly always too narrow, and 28 edges of absorption by as much, either way."]}, "run_times": {"this_property": ["HSE06 single point with band energies (22 atoms, 3×3×3 k-mesh, bands at 4 k-points): 27 s on 16 vCPUs (AMD EPYC).", "r²SCAN single point with independent-particle optics, 2 runs (22 atoms, 4×4×4 k-mesh): 6 s (1 k-point for the optics, 54 empty bands) and 83 s (74 empty bands) on 4 vCPUs (AMD EPYC).", "Together these used 13 vCPU-minutes."]}}